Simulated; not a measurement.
{"material": "amorphous Si₈₂P₁₈ oxide", "family": "silicate glasses and oxynitrides", "design": {"base": "Si", "second": "P", "second_percent": 18, "third": null, "third_percent": 0, "fourth": null, "fourth_percent": 0, "nitrogen": 0}, "nominal_atomic_percent": {"O": 67.64, "P": 5.83, "Si": 26.54}, "method": "One cell of this glass, which learned potentials quenched from the melt and DFT then relaxed. One cell's values scatter about the glass's. Springs kept the hot anions from pairing. So fast a quench leaves more disorder than a real glass has, and the composition may really crystallise or unmix. VASP then calculated the cells in r²SCAN+rVV10 at one k-point, without spin. A cell counts as relaxed if no force is over 0.15 eV/Å. A learned potential proposes how the ions follow a strain or a field, and directions in which it slides are pinned. That can leave one cell's modulus a fifth too high. The moduli are Voigt's averages, an upper bound. Neighbours are counted within 1.32 times the cation's usual distance to its three nearest anions, and their means are over the cations. The mean bond length averages each kind of bond's median. The formation energy is from the elements' crystals and molecules, whose runs had their own cutoff and k-meshes, with no correction. The electrons' responses are plain r²SCAN's. The spectrum is of independent electrons on a finer mesh, with the empty bands raised by HSE06's shift. Tauc's line is fitted where α is 30,000 to 200,000 per cm, and no gap is given where it ends well below the cells' lowest transitions. The index is at 633 nm, from ε∞ in a finite field, with that spectrum's dispersion.", "check_against_measurements": {"summary": "Against measurements on dense films and bulk glasses of oxides and oxynitrides, this method's mean error, and its root-mean-square error in a change, were: density 1% low and 5% (45 cases); Young's modulus 18% low and 21% (29 cases); index 1% high and 3% (34 cases); dielectric constant κ 3% low and 37% (76 cases); Tauc gap 13% low and 23% (31 cases, and 1 with no value). Over amorphous materials of all sorts, they were 1% high and 2% for 50 bond lengths, and 1% high and 13% for 53 coordination numbers. No formation energy or thermal conductivity was compared.", "properties": {"density": {"bar": "met", "least_change_taken_as_resolved": "12%"}, "Young's modulus": {"bar": "missed, with an error in a change of 21% (23% among films), against a bar of 11% and 64% for predicting no change", "least_change_taken_as_resolved": "26%"}, "refractive index": {"bar": "missed, with an error in a change of 4.1% among films, against a bar of 3.5% and 19% for predicting no change", "least_change_taken_as_resolved": "7%"}, "dielectric constant κ": {"bar": "missed, with an error in a change of 37% (45% among films), against a bar of 15% and 90% for predicting no change", "least_change_taken_as_resolved": "57%"}, "Tauc gap": {"bar": "missed, with an error in a change of 23%, against a bar of 9% and 39% for predicting no change", "least_change_taken_as_resolved": "26%"}, "mean bond length": {"bar": "missed, with an error in a change of 2.7% among films, against a bar of 2% and 22% for predicting no change", "least_change_taken_as_resolved": "4%"}, "mean coordination number": {"bar": "missed, with an error in a change of 13% (15% among films), against a bar of 10% and 69% for predicting no change", "least_change_taken_as_resolved": "17%"}}}, "atoms_in_the_cell": {"O": 69, "P": 6, "Si": 27}, "density_g_per_cm3": 2.341, "youngs_modulus_gpa": 78.473, "mean_coordination": 4.061, "mean_bond_length_angstrom": 1.601, "formation_energy_ev_per_atom": -2.838, "static_dielectric_constant": 4.214, "refractive_index": 1.488, "tauc_gap_ev": 7.669, "bulk_modulus_gpa": 39.903, "shear_modulus_gpa": 33.471, "electronic_dielectric_constant": 2.19, "hse06_gap_between_levels_at_gamma_ev": 5.7, "failures": [], "structure_from_the_learned_potential": {"cubic_cell_side_angstrom": 11.294, "positions_angstrom": {"O": [[1.364, 5.38, 4.406], [7.484, 1.875, 5.339], [11.15, 4.968, 2.102], [10.844, 8.215, 3.744], [4.652, 7.027, 1.458], [9.254, 6.615, 2.35], [3.579, 5.413, 8.331], [8.835, 7.503, 9.548], [9.867, 9.559, 8.244], [6.332, 5.736, 11.149], [5.122, 11.08, 2.305], [9.832, 1.124, 4.493], [3.577, 2.763, 7.964], [6.507, 2.388, 1.794], [9.194, 4.118, 7.315], [5.829, 3.517, 4.147], [8.524, 2.772, 2.995], [1.541, 1.257, 9.659], [0.057, 2.076, 2.505], [1.326, 10.016, 4.289], [10.206, 6.246, 0.14], [7.618, 0.21, 3.397], [3.026, 7.998, 8.076], [0.067, 8.025, 9.753], [9.219, 1.856, 0.796], [0.648, 8.344, 7.152], [2.571, 9.955, 6.339], [5.718, 0.824, 8.41], [0.109, 3.189, 8.602], [5.257, 9.546, 8.304], [7.285, 10.413, 1.086], [5.393, 10.735, 10.508], [7.844, 9.956, 9.858], [1.989, 7.641, 3.156], [2.69, 1.002, 6.529], [0.273, 4.931, 6.605], [2.106, 10.408, 10.918], [0.211, 2.854, 11.245], [7.387, 3.241, 11.062], [1.106, 1.075, 4.755], [10.216, 5.789, 4.733], [6.563, 3.912, 6.644], [2.339, 3.758, 9.97], [4.888, 1.973, 6.014], [7.289, 4.778, 8.996], [5.565, 6.966, 7.872], [8.767, 4.506, 1.227], [2.83, 3.432, 5.644], [11.098, 3.418, 4.715], [10.619, 5.656, 8.928], [3.437, 11.133, 8.966], [2.574, 7.306, 5.677], [5.028, 4.538, 1.985], [1.022, 10.362, 8.729], [2.509, 0.255, 1.866], [4.998, 3.837, 9.934], [4.264, 7.125, 10.183], [7.677, 6.229, 6.849], [6.158, 7.856, 5.635], [3.857, 5.974, 3.813], [6.346, 8.321, 11.214], [8.427, 7.699, 4.507], [4.056, 2.156, 2.692], [0.85, 9.432, 1.746], [0.079, 0.343, 0.629], [6.348, 6.497, 3.376], [7.565, 8.575, 7.544], [3.527, 0.067, 4.29], [6.52, 9.146, 3.325]], "P": [[2.069, 11.123, 9.563], [9.92, 5.462, 1.485], [0.114, 4.847, 5.068], [6.713, 7.43, 6.997], [5.126, 10.884, 8.914], [3.417, 2.349, 6.443]], "Si": [[11.209, 1.856, 4.092], [1.042, 2.816, 9.884], [9.738, 7.088, 3.821], [4.973, 5.993, 2.657], [6.684, 9.874, 10.998], [6.866, 7.819, 4.118], [10.667, 4.433, 7.899], [8.508, 8.93, 8.847], [2.204, 11.183, 5.236], [6.496, 4.327, 10.346], [4.069, 6.927, 8.613], [1.366, 10.781, 1.062], [10.257, 6.835, 9.951], [3.671, 3.954, 9.042], [3.8, 0.566, 2.803], [6.629, 10.583, 2.553], [2.47, 6.589, 4.258], [0.951, 8.883, 3.27], [10.804, 1.821, 1.01], [0.083, 9.042, 8.479], [7.679, 4.673, 7.473], [2.237, 8.463, 6.738], [8.338, 1.531, 4.001], [5.404, 7.035, 0.026], [8.047, 2.921, 1.318], [6.188, 2.796, 5.537], [5.362, 3.101, 2.649]]}}, "structure_relaxed_by_dft": {"cubic_cell_side_angstrom": 11.325, "positions_angstrom": {"O": [[1.38, 5.414, 4.432], [7.487, 1.85, 5.341], [11.174, 4.959, 2.064], [10.902, 8.222, 3.798], [4.681, 7.043, 1.465], [9.331, 6.654, 2.346], [3.591, 5.433, 8.364], [8.85, 7.517, 9.563], [9.885, 9.568, 8.253], [6.334, 5.74, 11.17], [5.144, 11.084, 2.349], [9.859, 1.153, 4.504], [3.564, 2.8, 7.96], [6.531, 2.412, 1.797], [9.224, 4.143, 7.331], [5.831, 3.496, 4.16], [8.532, 2.798, 3.019], [1.536, 1.248, 9.673], [0.079, 2.084, 2.523], [1.339, 10.062, 4.292], [10.198, 6.227, 0.115], [7.661, 0.219, 3.369], [3.045, 8.035, 8.106], [0.052, 8.049, 9.789], [9.26, 1.898, 0.822], [0.657, 8.351, 7.187], [2.546, 9.99, 6.362], [5.639, 0.919, 8.535], [0.11, 3.208, 8.631], [5.291, 9.669, 8.236], [7.285, 10.434, 1.069], [5.378, 10.706, 10.516], [7.848, 9.976, 9.864], [2.012, 7.677, 3.182], [2.708, 1.01, 6.553], [0.279, 4.937, 6.617], [2.07, 10.434, 10.95], [0.228, 2.847, 11.275], [7.415, 3.27, 11.1], [1.091, 1.075, 4.803], [10.264, 5.781, 4.729], [6.604, 3.914, 6.641], [2.352, 3.748, 9.993], [4.908, 1.976, 6.06], [7.301, 4.791, 9.011], [5.564, 7.017, 7.882], [8.761, 4.546, 1.275], [2.855, 3.416, 5.624], [11.162, 3.439, 4.714], [10.656, 5.687, 8.933], [3.411, 11.116, 9.008], [2.595, 7.336, 5.708], [5.029, 4.55, 2.012], [1.002, 10.384, 8.759], [2.529, 0.221, 1.869], [5.015, 3.839, 9.944], [4.285, 7.155, 10.209], [7.676, 6.243, 6.875], [6.189, 7.87, 5.641], [3.884, 6.014, 3.838], [6.382, 8.324, 11.231], [8.466, 7.68, 4.524], [4.079, 2.138, 2.67], [0.837, 9.454, 1.766], [0.079, 0.35, 0.659], [6.377, 6.509, 3.382], [7.573, 8.584, 7.563], [3.528, 0.088, 4.306], [6.593, 9.163, 3.331]], "P": [[2.046, 11.141, 9.592], [9.941, 5.48, 1.478], [0.135, 4.861, 5.082], [6.723, 7.449, 7.012], [5.106, 10.95, 8.937], [3.432, 2.353, 6.456]], "Si": [[11.25, 1.868, 4.111], [1.048, 2.811, 9.906], [9.79, 7.098, 3.837], [4.991, 6.012, 2.672], [6.693, 9.885, 11.008], [6.91, 7.828, 4.128], [10.702, 4.453, 7.918], [8.522, 8.945, 8.858], [2.209, 11.223, 5.26], [6.513, 4.335, 10.364], [4.077, 6.95, 8.64], [1.36, 10.801, 1.077], [10.274, 6.851, 9.972], [3.68, 3.965, 9.064], [3.814, 0.551, 2.809], [6.665, 10.601, 2.553], [2.492, 6.621, 4.285], [0.961, 8.912, 3.293], [10.847, 1.838, 1.026], [0.07, 9.058, 8.504], [7.701, 4.686, 7.489], [2.244, 8.491, 6.771], [8.361, 1.538, 4.005], [5.424, 7.051, 0.024], [8.073, 2.953, 1.332], [6.203, 2.788, 5.554], [5.371, 3.103, 2.653]]}}, "run_times": ["melt and quench on the learned potential PET-MAD-S 1.6, 6 runs (102 atoms): 7,187 to 7,778 s each on 4 vCPUs (AMD EPYC).", "r²SCAN+rVV10 relaxation in VASP, 6 runs (102 atoms): 231 to 1,124 s each on 16 vCPUs (AMD EPYC, Intel Xeon).", "r²SCAN response to a field in VASP, 4 runs (102 atoms): 877 to 1,546 s each on 16 vCPUs (AMD EPYC, Intel Xeon).", "r²SCAN+rVV10 force constants in VASP, 4 runs (102 atoms): 403 to 863 s each on 16 vCPUs (AMD EPYC, Intel Xeon).", "r²SCAN+rVV10 elastic constants in VASP, 6 runs (102 atoms): 722 to 1,436 s each on 16 vCPUs (AMD EPYC, Intel Xeon).", "HSE06 levels in VASP, 4 runs (102 atoms): 115 to 156 s each on 16 vCPUs (AMD EPYC, Intel Xeon).", "r²SCAN optical spectrum in VASP, 4 runs (102 atoms): 301 to 840 s each on 16 vCPUs (AMD EPYC, Intel Xeon).", "r²SCAN response to a field in VASP (again, by damped steps, as the Born charges had missed their sum rule), 2 runs (102 atoms): 1,224 to 1,338 s each on 16 vCPUs (Intel Xeon)."]}